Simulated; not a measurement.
{"formula": "VO(AsO4)", "space_group": "Pnma", "property": "a calculation that gave no result", "of": {"calculation": "band gap's change with temperature"}, "method": {"name": "the non-adiabatic theory of Allen, Heine and Cardona, with r²SCAN's electrons and harmonic phonons from displaced atoms in a supercell", "program": "VASP 6.6.1, and our DFT code for the ground state and the response to a field"}, "notes": ["The remaining notes are on the crystal's structure and ground state.", "In our tests on thirteen oxides of pentavalent V, the gap in r²SCAN was from 13% narrower than the measured one to 30% wider, and more often wider."], "structure": {"cell": {"a": 7.812, "b": 6.337, "c": 7.328}, "sites": [["V", "4c", 0.1714, 0.25, 0.2364], ["As", "4c", 0.3805, 0.25, 0.6184], ["O", "4c", 0.0632, 0.25, 0.0027], ["O", "4c", 0.2016, 0.25, 0.4871], ["O", "4c", 0.3627, 0.25, 0.1696], ["O", "8d", 0.1207, 0.5401, 0.2572]], "relaxed_in": "r²SCAN", "starting_structure": "a calculated one from the Materials Cloud three-dimensional crystals database, as copied in the data set Massive Atomic Diversity"}, "ground_state": {"method": "r²SCAN", "program": "our DFT code", "energy_above_hull_meV_per_atom": 0, "magnetic_order": "none"}, "notes_on_the_results": {"notes": ["In r²SCAN it has an imaginary phonon, of 5i meV, at Γ, so there are no harmonic vibrations to average over. So soft a mode depends on the functional and the meshes, and needn't mean that the crystal distorts."]}, "run_times": {"this_calculation": ["Our DFT code, r²SCAN single point (28 atoms, 48 k-points): 17 s on 4 vCPUs (AMD EPYC).", "Our DFT code, r²SCAN DFPT permittivity and Born charges with their ground state (28 atoms, 48 k-points, further k-points of its own for the field's response): 43 s on 16 vCPUs (AMD EPYC).", "The learned potential PET-OMAD, relaxation, and quasi-harmonic phonons in supercells (28-atom unit cell): 12 min on 4 vCPUs (AMD EPYC).", "The learned potential PET-MAD, relaxation, and quasi-harmonic phonons in supercells (28-atom unit cell): 16 min on 4 vCPUs (AMD EPYC)."]}}